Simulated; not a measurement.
{"formula": "VWRhIr", "space_group": "I-4m2", "property": "Mössbauer parameters", "of": {"nucleus": "193Ir"}, "method": {"name": "r²SCAN", "program": "dft", "known_error": "These runs use's own PAW data, which differ from the ground state's."}, "notes": ["Spin–orbit coupling is left out, which can move the gradients at and beside W and Ir. In our tests it moved some heavy elements' by next to nothing, and Bi's in Bi₂Se₃ by over half."], "structure": {"cell": {"a": 3.864, "c": 7.582}, "sites": [["V", "2a", 0, 0, 0], ["W", "2b", 0, 0, 0.5], ["Rh", "2c", 0, 0.5, 0.25], ["Ir", "2d", 0, 0.5, 0.75]], "relaxed_in": "r²SCAN", "starting_structure": "a calculated one from the Alexandria database"}, "values": {"sites": {"Ir": {"isomer_shift_mm_per_s": 1.34, "quadrupole_splitting_mm_per_s": 0.18, "Vzz_1e21_V_per_m2": 1.16, "asymmetry": 0, "Vzz_axis": "along c"}}}, "ground_state": {"method": "r²SCAN", "program": "dft", "energy_above_hull_meV_per_atom": 39, "magnetic_order": "none"}, "notes_on_the_results": {"notes": ["The parameters are for atoms at rest. Velocities are for the γ ray of 73 keV. The splitting has the sign of eQVzz, for the ground level's tabulated quadrupole moment Q of +751 mb (Stone, IAEA, INDC(NDS)-0833, 2021).", "By Löwdin's projections in the DFT code, Ir's d orbitals hold 7.89 electrons, and dxy + dx²−y² − (dxz + dyz)/2 − dz² is +0.06, with z along the axis of Vzz. These counts move charge from anions to cations, so they compare only between sites with like neighbours, and to about 0.03 electron. A positive imbalance makes Vzz more positive, but uneven p orbitals, which aren't counted, often outweigh it.", "The isomer shift is against Ir metal, from the density at the nucleus by a straight line that is fitted to the measured shifts of 7 sites. So few sites make the known error itself unsure, and five of them are complex ions, which we calculated in salts of our own choice."]}, "run_times": {"this_property": ["r²SCAN single point with electric field gradients (4 atoms, 18,000 k-points): 4.1 min on 4 vCPUs (Intel Xeon).", "r²SCAN single point with electric field gradients on a coarser k-mesh as a check (4 atoms, 6,615 k-points): 74 s on 4 vCPUs (Intel Xeon).", "r²SCAN single point (4 atoms, 3,456 k-points): 31 s on 4 vCPUs (AMD EPYC).", "Together these used 23 vCPU-minutes."]}}